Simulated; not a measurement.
{"material": "AuIn₂ on 6H-SiC(000-1)", "family": "contacts to silicon carbide", "design": {"semiconductor": "6H-SiC", "face": "(000-1)", "contact": "AuIn2"}, "name": "AuIn₂ on 6H-SiC(000-1)", "semiconductor": "6H-SiC", "semiconductor_face": "(000-1)", "contact": "AuIn2", "contact_structure": "relaxed from COD 9009001", "contact_space_group": "Fm-3m", "spin": "none, so any magnetic order is left out", "terminating_element": null, "segregated_element": null, "method": "Periodic cells of alternating semiconductor and contact, each with two interfaces and its own orientation of the contact, which takes the strain. The learned potential PET-MAD chose each cell's endings and arrangement. Our DFT code then relaxed all but the semiconductor's middle in r²SCAN (PAW, 480 eV). A barrier joins r²SCAN's Fermi level to the bulk's HSE06 band edges through the electrostatic potential in that middle, with spin–orbit coupling in the valence edge. It is the named face's, and the interface energy is the mean of that face's and the opposite one's. The interface energy is against the bulk semiconductor and the strained contact, whose strain energy is the learned potential's, at the chemical potentials given, which are in the middle of any range that is left free, and against the pure element for any added atoms. That with no reservoir has each cell at the potentials that favour it least, of those that the two crystals allow. A relaxation has settled once its forces are under 0.12 eV/Å and the next step promises under 0.03 eV, or once they are under 0.35 eV/Å and two steps have gained under 0.03 eV.", "check_against_measurements": {"summary": "This method failed its comparison with measurements on such contacts. Against 8 published barriers of cleanly laid or reacted contacts on bare 6H-SiC, it was 0.39 eV off (root mean square), and 0.18 eV too high on average. Seven more, on oxygen-covered 3C-SiC, were 0.71 eV too low. Over all 15, the difference between two contacts was 0.51 eV off, which is worse than the 0.41 eV of predicting none, and had the right sign in only 12 of 23 pairs that differ by 0.2 eV or more. Most compounds, and interface energies, are unchecked. The calculated gaps are 0.11 to 0.14 eV under the measured ones in Hara's thesis (Kyoto University). So these values are this method's, and aren't known to be a real contact's.", "properties": {}}, "notes": ["on this polar face the barrier is rough, as the potential's slope in the semiconductor's middle is followed in a straight line to the face", "every interface is clean and at 0 K; the search lets the outer 3 to 4 Å of each crystal mix, which for a reactive metal can take up most or all of the contact, as that may be only 11 Å thick", "the search is short and can miss the lowest arrangement, and the barriers have no image lowering or band bending", "the k-mesh is shifted to leave out the zone's centre, so states at a band's very edge aren't sampled; a negative barrier means that the Fermi level lies in the band, and its size is rough", "VASP supplied the band edges' small steps from the k-mesh to the true extrema, and the spin–orbit shift", "the search could add or remove outer atoms, so the element that meets the contact needn't be the one that usually ends this face"], "caution": "Some of these results are doubtful; see the notes after them.", "electron_barrier_eV": 2.03, "hole_barrier_eV": 0.87, "hse06_band_gap_eV": 2.91, "interface_energy_J_per_m2": 1.96, "interface_energy_with_no_reservoir_J_per_m2": 2.24, "values_are": "means over the cells", "cells_without_a_result": 0, "barrier_standard_error_eV": 0.41, "barrier_standard_error_is": "from these cells' scatter", "chemical_potentials_against_the_elements_eV": {"Si": -0.36, "C": -0.36, "Au": -0.47, "In": -0.23}, "cells": [{"contact_face": "(111)", "contact_strains_percent": [1.1, 1.1], "area_angstrom2": 57.4, "formula": "C56Au14In20Si60", "electron_barrier_eV": 1.62, "hole_barrier_eV": 1.29, "interface_energy_J_per_m2": 1.87, "rough_electron_barrier_at_the_opposite_face_eV": 1.16, "k_mesh": [4, 4, 1], "largest_force_eV_per_angstrom": 0.075, "relaxation_settled": true, "thickest_mixed_layer_angstrom": 0.0, "contact_atoms": 34, "contact_atoms_over_3.6_angstrom_from_the_semiconductors": 19, "structure_from_the_learned_potential": {"lattice_angstrom": [[6.153, 5.329, 0.0], [-7.692, 2.664, 0.0], [-0.038, 2.625, 35.19]], "species": ["In", "In", "In", "In", "In", "In", "Au", "Au", "Au", "Au", "Si", "Si", "Si", "Si", "Si", "Si", "Si", "C", "C", "C", "C", "C", "C", "C", "Si", "Si", "Si", "Si", "Si", "Si", "Si", "C", "C", "C", "C", "C", "C", "C", "Si", "Si", "Si", "Si", "Si", "Si", "Si", "C", "C", "C", "C", "C", "C", "C", "Si", "Si", "Si", "Si", "Si", "Si", "Si", "C", "C", "C", "C", "C", "C", "C", "Si", "Si", "Si", "Si", "Si", "Si", "Si", "C", "C", "C", "C", "C", "C", "C", "Si", "Si", "Si", "Si", "Si", "Si", "Si", "C", "C", "C", "C", "C", "C", "C", "Si", "Si", "Si", "Si", "Si", "Si", "Si", "C", "C", "C", "C", "C", "C", "C", "Si", "Si", "Si", "Si", "Si", "Si", "Si", "C", "C", "C", "C", "C", "C", "C", "Si", "Si", "Si", "Si", "Au", "In", "In", "Au", "Au", "Au", "In", "In", "In", "In", "In", "In", "Au", "Au", "Au", "In", "In", "In", "In", "In", "In", "Au", "Au", "Au"], "cartesian_positions_angstrom": [[-4.655, 4.438, -15.451], [-1.555, 0.882, -15.204], [-0.028, 5.3, -15.157], [0.27, 1.85, -13.034], [4.543, 4.163, -13.027], [-3.276, 1.992, -13.026], [0.006, 7.086, -12.855], [1.51, 4.459, -12.846], [-1.522, 4.453, -12.852], [-4.626, 4.447, -12.806], [1.552, 4.441, -10.413], [-0.002, 7.118, -10.417], [-1.545, 4.433, -10.416], [-4.613, 4.443, -10.382], [0.0, 1.777, -10.383], [4.614, 4.445, -10.381], [-3.075, 1.78, -10.38], [-1.533, 6.215, -9.779], [0.003, 3.561, -9.779], [1.533, 6.219, -9.777], [-1.538, 0.891, -9.763], [-6.155, 3.552, -9.753], [3.076, 3.559, -9.751], [-3.072, 3.555, -9.75], [-1.537, 6.216, -7.877], [1.536, 6.219, -7.876], [0.002, 3.556, -7.876], [-6.154, 3.552, -7.866], [3.076, 3.556, -7.864], [-3.074, 3.555, -7.864], [-1.538, 0.89, -7.866], [0.0, 5.33, -7.256], [-1.539, 7.991, -7.252], [1.538, 2.666, -7.252], [-3.075, 5.331, -7.252], [-1.534, 2.666, -7.252], [3.075, 5.334, -7.252], [-4.615, 2.665, -7.252], [-4.614, 2.665, -5.351], [-3.075, 5.33, -5.351], [-1.535, 2.666, -5.351], [0.001, 5.33, -5.353], [0.001, -0.001, -5.351], [1.539, 2.666, -5.351], [3.077, 5.331, -5.351], [-6.153, 3.553, -4.723], [3.077, 3.554, -4.723], [-3.075, 3.553, -4.723], [-1.537, 6.217, -4.722], [-1.537, 0.889, -4.723], [0.001, 3.554, -4.722], [1.538, 6.218, -4.722], [-6.153, 3.553, -2.831], [3.077, 3.553, -2.831], [-3.077, 3.553, -2.831], [-1.538, 6.217, -2.831], [-1.538, 0.888, -2.831], [0.0, 3.553, -2.831], [1.538, 6.217, -2.831], [0.0, 1.776, -2.204], [1.538, 4.441, -2.204], [-4.615, 4.441, -2.204], [4.615, 4.441, -2.204], [-3.077, 1.776, -2.204], [-1.538, 4.441, -2.204], [0.0, 7.105, -2.204], [0.0, 1.776, -0.317], [1.538, 4.441, -0.317], [-4.615, 4.441, -0.317], [4.615, 4.441, -0.317], [-3.077, 1.776, -0.317], [-1.538, 4.441, -0.317], [0.0, 7.105, -0.317], [-4.615, 2.664, 0.307], [-3.077, 5.329, 0.307], [-1.538, 2.664, 0.307], [0.0, 5.329, 0.307], [0.0, 0.0, 0.307], [1.538, 2.664, 0.307], [3.077, 5.329, 0.307], [-4.615, 2.664, 2.2], [-3.077, 5.329, 2.2], [-1.538, 2.664, 2.2], [0.0, 5.329, 2.2], [0.0, 0.0, 2.2], [1.538, 2.664, 2.2], [3.077, 5.329, 2.2], [0.0, 1.776, 2.831], [1.538, 4.441, 2.831], [-4.615, 4.441, 2.831], [4.615, 4.441, 2.831], [-3.077, 1.776, 2.831], [-1.538, 4.441, 2.831], [0.0, 7.105, 2.831], [0.009, 1.779, 4.718], [1.54, 4.435, 4.72], [-4.619, 4.441, 4.725], [4.617, 4.427, 4.724], [-3.083, 1.777, 4.711], [-1.537, 4.445, 4.726], [-0.006, 7.099, 4.728], [-6.152, 3.543, 5.361], [3.075, 3.552, 5.359], [-3.079, 3.551, 5.339], [-1.54, 6.216, 5.381], [-1.537, 0.887, 5.314], [0.0, 3.553, 5.344], [1.538, 6.212, 5.341], [-1.538, 0.894, 7.176], [-3.084, 3.573, 7.225], [1.526, 6.199, 7.23], [0.021, 3.562, 7.244], [-6.15, 3.56, 7.269], [3.076, 3.536, 7.272], [-1.545, 6.199, 7.313], [1.53, 2.658, 7.839], [-1.542, 2.677, 7.813], [3.094, 5.336, 7.839], [-3.088, 5.323, 7.865], [0.01, 5.322, 7.863], [-4.606, 2.638, 7.859], [-0.02, 0.013, 7.875], [-1.569, 2.435, 9.674], [3.286, 5.691, 9.678], [-4.272, 2.452, 9.711], [-0.258, 0.355, 9.715], [1.282, 2.456, 10.03], [-3.506, 5.07, 10.08], [0.246, 5.216, 10.126], [-6.202, 2.404, 11.342], [2.835, 4.411, 11.65], [-1.525, 3.682, 11.731], [-2.179, 6.313, 12.565], [-3.595, 1.771, 12.615], [0.954, 2.502, 12.705], [2.97, 4.394, 14.449], [-1.603, 3.532, 14.495], [-6.195, 2.56, 14.328], [-3.665, 1.731, 15.472], [-2.134, 6.201, 15.411], [0.962, 2.558, 15.461], [-4.162, 4.398, 16.307], [-1.11, 0.829, 16.3], [0.434, 5.28, 16.269], [-3.673, 1.755, 18.273], [-2.106, 6.168, 18.241], [0.952, 2.574, 18.26], [-4.171, 4.367, 19.247], [-1.067, 0.847, 19.22], [0.418, 5.283, 19.161]]}, "structure_relaxed_in_r2scan": {"lattice_angstrom": [[6.153, 5.329, 0.0], [-7.692, 2.664, 0.0], [-0.04, 2.653, 35.251]], "species": ["In", "In", "In", "In", "In", "In", "Au", "Au", "Au", "Au", "Si", "Si", "Si", "Si", "Si", "Si", "Si", "C", "C", "C", "C", "C", "C", "C", "Si", "Si", "Si", "Si", "Si", "Si", "Si", "C", "C", "C", "C", "C", "C", "C", "Si", "Si", "Si", "Si", "Si", "Si", "Si", "C", "C", "C", "C", "C", "C", "C", "Si", "Si", "Si", "Si", "Si", "Si", "Si", "C", "C", "C", "C", "C", "C", "C", "Si", "Si", "Si", "Si", "Si", "Si", "Si", "C", "C", "C", "C", "C", "C", "C", "Si", "Si", "Si", "Si", "Si", "Si", "Si", "C", "C", "C", "C", "C", "C", "C", "Si", "Si", "Si", "Si", "Si", "Si", "Si", "C", "C", "C", "C", "C", "C", "C", "Si", "Si", "Si", "Si", "Si", "Si", "Si", "C", "C", "C", "C", "C", "C", "C", "Si", "Si", "Si", "Si", "Au", "In", "In", "Au", "Au", "Au", "In", "In", "In", "In", "In", "In", "Au", "Au", "Au", "In", "In", "In", "In", "In", "In", "Au", "Au", "Au"], "cartesian_positions_angstrom": [[-4.655, 4.379, -15.434], [-1.559, 0.845, -15.21], [0.002, 5.275, -15.163], [0.204, 1.96, -13.056], [4.613, 4.136, -13.014], [-3.264, 1.964, -13.027], [-0.019, 7.057, -12.815], [1.553, 4.5, -12.82], [-1.471, 4.432, -12.823], [-4.647, 4.421, -12.788], [1.558, 4.45, -10.401], [-0.009, 7.121, -10.394], [-1.548, 4.431, -10.399], [-4.615, 4.44, -10.389], [0.007, 1.776, -10.393], [4.602, 4.445, -10.383], [-3.08, 1.786, -10.381], [-1.541, 6.215, -9.778], [0.008, 3.561, -9.781], [1.53, 6.224, -9.775], [-1.539, 0.897, -9.772], [-6.158, 3.553, -9.753], [3.073, 3.556, -9.752], [-3.073, 3.556, -9.75], [-1.54, 6.216, -7.874], [1.534, 6.221, -7.872], [0.002, 3.557, -7.878], [-6.158, 3.554, -7.868], [3.074, 3.556, -7.868], [-3.075, 3.554, -7.867], [-1.539, 0.892, -7.873], [-0.002, 5.331, -7.249], [-1.542, 7.992, -7.249], [1.536, 2.667, -7.247], [-3.078, 5.332, -7.248], [-1.534, 2.667, -7.248], [3.074, 5.334, -7.249], [-4.616, 2.666, -7.247], [-4.615, 2.665, -5.351], [-3.076, 5.33, -5.352], [-1.536, 2.665, -5.352], [-0.001, 5.33, -5.352], [-0.002, -0.001, -5.352], [1.537, 2.666, -5.351], [3.076, 5.332, -5.352], [-6.155, 3.553, -4.722], [3.076, 3.554, -4.722], [-3.076, 3.553, -4.722], [-1.539, 6.218, -4.721], [-1.539, 0.889, -4.721], [0.0, 3.554, -4.721], [1.537, 6.218, -4.721], [-6.153, 3.553, -2.831], [3.077, 3.553, -2.831], [-3.077, 3.553, -2.831], [-1.538, 6.217, -2.831], [-1.538, 0.888, -2.831], [0.0, 3.553, -2.831], [1.538, 6.217, -2.831], [0.0, 1.776, -2.204], [1.538, 4.441, -2.204], [-4.615, 4.441, -2.204], [4.615, 4.441, -2.204], [-3.077, 1.776, -2.204], [-1.538, 4.441, -2.204], [0.0, 7.105, -2.204], [0.0, 1.776, -0.317], [1.538, 4.441, -0.317], [-4.615, 4.441, -0.317], [4.615, 4.441, -0.317], [-3.077, 1.776, -0.317], [-1.538, 4.441, -0.317], [0.0, 7.105, -0.317], [-4.615, 2.664, 0.307], [-3.077, 5.329, 0.307], [-1.538, 2.664, 0.307], [0.0, 5.329, 0.307], [0.0, 0.0, 0.307], [1.538, 2.664, 0.307], [3.077, 5.329, 0.307], [-4.615, 2.664, 2.2], [-3.077, 5.329, 2.2], [-1.538, 2.664, 2.2], [0.0, 5.329, 2.2], [0.0, 0.0, 2.2], [1.538, 2.664, 2.2], [3.077, 5.329, 2.2], [0.0, 1.776, 2.831], [1.538, 4.441, 2.831], [-4.615, 4.441, 2.831], [4.615, 4.441, 2.831], [-3.077, 1.776, 2.831], [-1.538, 4.441, 2.831], [0.0, 7.105, 2.831], [0.008, 1.781, 4.716], [1.539, 4.435, 4.721], [-4.619, 4.444, 4.725], [4.617, 4.43, 4.725], [-3.082, 1.779, 4.712], [-1.537, 4.448, 4.727], [-0.006, 7.1, 4.726], [-6.154, 3.545, 5.349], [3.075, 3.555, 5.36], [-3.079, 3.553, 5.339], [-1.54, 6.219, 5.377], [-1.536, 0.89, 5.315], [-0.002, 3.553, 5.344], [1.539, 6.211, 5.334], [-1.538, 0.891, 7.173], [-3.085, 3.572, 7.225], [1.521, 6.196, 7.217], [0.011, 3.564, 7.246], [-6.153, 3.561, 7.245], [3.078, 3.54, 7.276], [-1.547, 6.196, 7.308], [1.529, 2.66, 7.826], [-1.548, 2.668, 7.826], [3.093, 5.341, 7.843], [-3.088, 5.321, 7.869], [0.005, 5.323, 7.859], [-4.618, 2.641, 7.834], [-0.016, 0.01, 7.865], [-1.533, 2.385, 9.677], [3.205, 5.731, 9.679], [-4.359, 2.472, 9.686], [-0.15, 0.372, 9.7], [1.28, 2.469, 10.002], [-3.503, 5.05, 10.084], [0.234, 5.203, 10.118], [-6.199, 2.386, 11.39], [2.844, 4.385, 11.628], [-1.554, 3.665, 11.714], [-2.192, 6.294, 12.574], [-3.586, 1.769, 12.637], [0.967, 2.517, 12.708], [2.967, 4.397, 14.444], [-1.587, 3.564, 14.495], [-6.179, 2.567, 14.324], [-3.646, 1.758, 15.464], [-2.137, 6.257, 15.423], [0.95, 2.604, 15.461], [-4.146, 4.419, 16.326], [-1.112, 0.868, 16.371], [0.427, 5.325, 16.322], [-3.683, 1.709, 18.258], [-2.075, 6.181, 18.242], [0.992, 2.531, 18.24], [-4.118, 4.343, 19.167], [-1.08, 0.836, 19.224], [0.421, 5.21, 19.147]]}}, {"contact_face": "(111)", "contact_strains_percent": [-0.7, -0.7], "area_angstrom2": 73.8, "formula": "C81Au18In32Si81", "electron_barrier_eV": 2.45, "hole_barrier_eV": 0.46, "interface_energy_J_per_m2": 2.05, "rough_electron_barrier_at_the_opposite_face_eV": 1.08, "k_mesh": [4, 4, 1], "largest_force_eV_per_angstrom": 0.069, "relaxation_settled": true, "thickest_mixed_layer_angstrom": 0.0, "contact_atoms": 50, "contact_atoms_over_3.6_angstrom_from_the_semiconductors": 32, "structure_from_the_learned_potential": {"lattice_angstrom": [[9.23, 0.0, 0.0], [4.615, 7.993, 0.0], [-0.538, 3.17, 38.657]], "species": ["In", "In", "In", "In", "In", "In", "In", "In", "Au", "Au", "Au", "Au", "Au", "Si", "Si", "Si", "Si", "Si", "Si", "Si", "Si", "Si", "C", "C", "C", "C", "C", "C", "C", "C", "C", "Si", "Si", "Si", "Si", "Si", "Si", "Si", "Si", "Si", "C", "C", "C", "C", "C", "C", "C", "C", "C", "Si", "Si", "Si", "Si", "Si", "Si", "Si", "Si", "Si", "C", "C", "C", "C", "C", "C", "C", "C", "C", "Si", "Si", "Si", "Si", "Si", "Si", "Si", "Si", "Si", "C", "C", "C", "C", "C", "C", "C", "C", "C", "Si", "Si", "Si", "Si", "Si", "Si", "Si", "Si", "Si", "C", "C", "C", "C", "C", "C", "C", "C", "C", "Si", "Si", "Si", "Si", "Si", "Si", "Si", "Si", "Si", "C", "C", "C", "C", "C", "C", "C", "C", "C", "Si", "Si", "Si", "Si", "Si", "Si", "Si", "Si", "Si", "C", "C", "C", "C", "C", "C", "C", "C", "C", "Si", "Si", "Si", "Si", "Si", "Si", "Si", "Si", "Si", "C", "C", "C", "C", "C", "C", "C", "C", "C", "Si", "Si", "Si", "Si", "Si", "Si", "Si", "Si", "Si", "C", "C", "C", "C", "C", "C", "C", "C", "C", "Au", "In", "In", "In", "In", "In", "In", "In", "In", "Au", "Au", "Au", "Au", "In", "In", "In", "In", "In", "In", "In", "In", "Au", "Au", "Au", "Au", "In", "In", "In", "In", "In", "In", "In", "In", "Au", "Au", "Au", "Au"], "cartesian_positions_angstrom": [[12.374, 7.198, -15.419], [10.064, 3.096, -15.241], [7.606, 7.248, -15.262], [5.37, 3.099, -15.282], [3.071, 1.784, -13.151], [4.663, 4.73, -12.951], [8.941, 1.682, -12.95], [9.491, 6.948, -12.978], [6.2, 7.145, -12.883], [10.796, 4.417, -12.893], [6.071, 1.831, -12.887], [7.692, 4.45, -12.798], [12.333, 7.119, -12.785], [6.146, 7.11, -10.427], [10.783, 4.449, -10.435], [6.154, 1.77, -10.428], [7.695, 4.442, -10.404], [3.075, 1.78, -10.397], [12.31, 7.108, -10.363], [4.621, 4.452, -10.342], [9.222, 1.778, -10.344], [9.239, 7.099, -10.356], [6.163, 3.547, -9.775], [9.239, 3.567, -9.78], [7.686, 6.218, -9.78], [3.077, 3.554, -9.772], [4.614, 0.89, -9.778], [1.54, 0.889, -9.773], [4.623, 6.229, -9.737], [10.776, 6.21, -9.743], [7.679, 0.893, -9.741], [6.161, 3.551, -7.87], [9.235, 3.563, -7.874], [7.688, 6.216, -7.873], [3.072, 3.556, -7.871], [1.539, 0.888, -7.87], [4.616, 0.891, -7.872], [4.619, 6.224, -7.855], [10.771, 6.212, -7.859], [7.685, 0.893, -7.857], [4.615, 2.669, -7.262], [7.693, 7.993, -7.26], [10.767, 2.665, -7.255], [7.701, 2.672, -7.253], [6.155, 5.326, -7.253], [9.227, 5.334, -7.25], [10.764, 7.99, -7.253], [9.229, 0.008, -7.25], [3.082, 5.329, -7.248], [0.001, 0.0, -5.35], [1.54, 2.666, -5.35], [3.077, 5.328, -5.349], [3.077, -0.0, -5.353], [4.618, 2.663, -5.356], [6.158, 5.33, -5.352], [6.154, 0.001, -5.353], [7.692, 2.666, -5.353], [9.232, 5.328, -5.349], [7.692, 0.889, -4.727], [9.23, 3.551, -4.726], [10.769, 6.219, -4.726], [1.539, 0.889, -4.728], [3.082, 3.551, -4.728], [4.617, 6.215, -4.726], [4.615, 0.887, -4.728], [6.153, 3.553, -4.727], [7.695, 6.217, -4.726], [7.692, 0.888, -2.831], [9.23, 3.553, -2.831], [10.768, 6.217, -2.831], [1.538, 0.888, -2.831], [3.077, 3.553, -2.831], [4.615, 6.217, -2.831], [4.615, 0.888, -2.831], [6.153, 3.553, -2.831], [7.692, 6.217, -2.831], [6.153, 1.776, -2.204], [7.692, 4.441, -2.204], [9.23, 7.105, -2.204], [9.23, 1.776, -2.204], [10.768, 4.441, -2.204], [12.307, 7.105, -2.204], [3.077, 1.776, -2.204], [4.615, 4.441, -2.204], [6.153, 7.105, -2.204], [6.153, 1.776, -0.317], [7.692, 4.441, -0.317], [9.23, 7.105, -0.317], [9.23, 1.776, -0.317], [10.768, 4.441, -0.317], [12.307, 7.105, -0.317], [3.077, 1.776, -0.317], [4.615, 4.441, -0.317], [6.153, 7.105, -0.317], [0.0, 0.0, 0.307], [1.538, 2.664, 0.307], [3.077, 5.329, 0.307], [3.077, 0.0, 0.307], [4.615, 2.664, 0.307], [6.153, 5.329, 0.307], [6.153, 0.0, 0.307], [7.692, 2.664, 0.307], [9.23, 5.329, 0.307], [0.0, 0.0, 2.2], [1.538, 2.664, 2.2], [3.077, 5.329, 2.2], [3.077, 0.0, 2.2], [4.615, 2.664, 2.2], [6.153, 5.329, 2.2], [6.153, 0.0, 2.2], [7.692, 2.664, 2.2], [9.23, 5.329, 2.2], [6.153, 1.776, 2.831], [7.692, 4.441, 2.831], [9.23, 7.105, 2.831], [9.23, 1.776, 2.831], [10.768, 4.441, 2.831], [12.307, 7.105, 2.831], [3.077, 1.776, 2.831], [4.615, 4.441, 2.831], [6.153, 7.105, 2.831], [6.146, 1.773, 4.729], [7.685, 4.446, 4.732], [9.232, 7.104, 4.728], [9.231, 1.762, 4.731], [10.777, 4.449, 4.731], [12.309, 7.101, 4.728], [3.083, 1.775, 4.729], [4.613, 4.44, 4.728], [6.151, 7.103, 4.729], [7.683, 0.882, 5.349], [9.232, 3.549, 5.33], [10.77, 6.224, 5.356], [1.548, 0.884, 5.35], [3.079, 3.548, 5.352], [4.615, 6.213, 5.339], [4.614, 0.881, 5.356], [6.148, 3.549, 5.351], [7.692, 6.225, 5.352], [4.618, 6.216, 7.236], [10.771, 6.214, 7.255], [3.075, 3.547, 7.252], [4.615, 0.886, 7.251], [6.152, 3.549, 7.253], [7.69, 0.881, 7.25], [7.69, 6.215, 7.252], [1.542, 0.878, 7.25], [9.231, 3.553, 7.236], [12.313, 5.325, 7.84], [9.23, -0.002, 7.848], [6.153, 5.326, 7.847], [6.147, -0.001, 7.87], [4.614, 2.656, 7.869], [9.229, 5.325, 7.858], [10.762, 2.657, 7.853], [3.084, -0.003, 7.875], [7.697, 2.661, 7.849], [3.085, 5.324, 9.757], [0.001, -0.006, 9.77], [6.152, 5.322, 9.771], [6.149, -0.004, 9.794], [4.614, 2.657, 9.794], [9.229, 5.326, 9.79], [3.081, -0.005, 9.807], [1.539, 2.653, 9.787], [7.689, 2.658, 9.783], [4.618, 6.213, 10.337], [10.769, 6.21, 10.336], [3.072, 3.543, 10.339], [7.689, 0.886, 10.339], [6.155, 3.54, 10.342], [1.543, 0.884, 10.352], [7.695, 6.21, 10.351], [4.615, 0.885, 10.381], [9.228, 3.545, 10.35], [4.635, 6.219, 12.561], [10.946, 6.186, 12.576], [3.142, 3.71, 12.579], [7.766, 0.759, 12.598], [6.086, 3.671, 12.602], [1.444, 0.768, 12.62], [7.553, 6.183, 12.624], [9.224, 3.544, 12.654], [4.631, 0.885, 12.715], [2.697, 2.115, 14.758], [9.357, 6.54, 14.775], [7.237, 2.386, 14.822], [4.775, 6.281, 15.229], [9.611, 3.736, 15.698], [11.717, 7.713, 15.798], [4.866, 3.589, 15.804], [7.08, 7.612, 15.918], [4.853, 6.33, 17.908], [2.594, 2.298, 17.627], [9.464, 6.382, 17.634], [7.192, 2.347, 17.629], [11.742, 7.719, 18.734], [9.5, 3.672, 18.575], [7.2, 7.685, 18.814], [4.89, 3.601, 18.736], [7.198, 4.982, 19.603], [4.86, 1.0, 19.789], [11.781, 4.999, 19.524], [9.472, 1.035, 19.622], [11.739, 7.69, 21.596], [9.469, 3.675, 21.46], [7.21, 7.694, 21.654], [4.852, 3.614, 21.589], [4.825, 1.0, 22.897], [7.166, 5.037, 22.526], [9.494, 0.968, 22.558], [11.78, 5.005, 22.36]]}, "structure_relaxed_in_r2scan": {"lattice_angstrom": [[9.23, 0.0, 0.0], [4.615, 7.993, 0.0], [-0.508, 3.156, 38.618]], "species": ["In", "In", "In", "In", "In", "In", "In", "In", "Au", "Au", "Au", "Au", "Au", "Si", "Si", "Si", "Si", "Si", "Si", "Si", "Si", "Si", "C", "C", "C", "C", "C", "C", "C", "C", "C", "Si", "Si", "Si", "Si", "Si", "Si", "Si", "Si", "Si", "C", "C", "C", "C", "C", "C", "C", "C", "C", "Si", "Si", "Si", "Si", "Si", "Si", "Si", "Si", "Si", "C", "C", "C", "C", "C", "C", "C", "C", "C", "Si", "Si", "Si", "Si", "Si", "Si", "Si", "Si", "Si", "C", "C", "C", "C", "C", "C", "C", "C", "C", "Si", "Si", "Si", "Si", "Si", "Si", "Si", "Si", "Si", "C", "C", "C", "C", "C", "C", "C", "C", "C", "Si", "Si", "Si", "Si", "Si", "Si", "Si", "Si", "Si", "C", "C", "C", "C", "C", "C", "C", "C", "C", "Si", "Si", "Si", "Si", "Si", "Si", "Si", "Si", "Si", "C", "C", "C", "C", "C", "C", "C", "C", "C", "Si", "Si", "Si", "Si", "Si", "Si", "Si", "Si", "Si", "C", "C", "C", "C", "C", "C", "C", "C", "C", "Si", "Si", "Si", "Si", "Si", "Si", "Si", "Si", "Si", "C", "C", "C", "C", "C", "C", "C", "C", "C", "Au", "In", "In", "In", "In", "In", "In", "In", "In", "Au", "Au", "Au", "Au", "In", "In", "In", "In", "In", "In", "In", "In", "Au", "Au", "Au", "Au", "In", "In", "In", "In", "In", "In", "In", "In", "Au", "Au", "Au", "Au"], "cartesian_positions_angstrom": [[12.38, 7.146, -15.411], [10.133, 3.144, -15.267], [7.535, 7.287, -15.295], [5.309, 3.091, -15.285], [3.08, 1.811, -13.13], [4.736, 4.768, -12.962], [8.9, 1.669, -12.998], [9.47, 6.919, -12.995], [6.278, 7.196, -12.842], [10.766, 4.379, -12.854], [6.048, 1.817, -12.867], [7.691, 4.425, -12.789], [12.341, 7.086, -12.759], [6.146, 7.109, -10.423], [10.777, 4.452, -10.423], [6.158, 1.769, -10.431], [7.688, 4.438, -10.376], [3.075, 1.778, -10.404], [12.312, 7.105, -10.361], [4.62, 4.451, -10.36], [9.22, 1.774, -10.376], [9.238, 7.098, -10.368], [6.16, 3.546, -9.771], [9.234, 3.56, -9.782], [7.689, 6.214, -9.779], [3.077, 3.555, -9.782], [4.616, 0.89, -9.787], [1.537, 0.892, -9.782], [4.625, 6.224, -9.742], [10.772, 6.213, -9.747], [7.685, 0.892, -9.752], [6.159, 3.552, -7.868], [9.232, 3.558, -7.872], [7.692, 6.214, -7.871], [3.077, 3.556, -7.876], [1.538, 0.889, -7.878], [4.617, 0.889, -7.879], [4.62, 6.221, -7.86], [10.771, 6.215, -7.862], [7.69, 0.891, -7.865], [4.615, 2.664, -7.259], [7.691, 7.994, -7.261], [10.77, 2.666, -7.259], [7.695, 2.667, -7.249], [6.157, 5.328, -7.248], [9.23, 5.329, -7.248], [10.766, 7.995, -7.249], [9.231, 0.004, -7.248], [3.08, 5.328, -7.247], [0.001, 0.002, -5.35], [1.538, 2.666, -5.354], [3.077, 5.328, -5.349], [3.076, -0.0, -5.355], [4.615, 2.664, -5.354], [6.155, 5.328, -5.349], [6.152, 0.001, -5.35], [7.692, 2.666, -5.349], [9.23, 5.328, -5.349], [7.692, 0.889, -4.726], [9.231, 3.552, -4.725], [10.768, 6.218, -4.726], [1.54, 0.89, -4.727], [3.078, 3.551, -4.727], [4.616, 6.217, -4.726], [4.613, 0.889, -4.727], [6.153, 3.552, -4.725], [7.692, 6.218, -4.725], [7.692, 0.888, -2.831], [9.23, 3.553, -2.831], [10.768, 6.217, -2.831], [1.538, 0.888, -2.831], [3.077, 3.553, -2.831], [4.615, 6.217, -2.831], [4.615, 0.888, -2.831], [6.153, 3.553, -2.831], [7.692, 6.217, -2.831], [6.153, 1.776, -2.204], [7.692, 4.441, -2.204], [9.23, 7.105, -2.204], [9.23, 1.776, -2.204], [10.768, 4.441, -2.204], [12.307, 7.105, -2.204], [3.077, 1.776, -2.204], [4.615, 4.441, -2.204], [6.153, 7.105, -2.204], [6.153, 1.776, -0.317], [7.692, 4.441, -0.317], [9.23, 7.105, -0.317], [9.23, 1.776, -0.317], [10.768, 4.441, -0.317], [12.307, 7.105, -0.317], [3.077, 1.776, -0.317], [4.615, 4.441, -0.317], [6.153, 7.105, -0.317], [0.0, 0.0, 0.307], [1.538, 2.664, 0.307], [3.077, 5.329, 0.307], [3.077, 0.0, 0.307], [4.615, 2.664, 0.307], [6.153, 5.329, 0.307], [6.153, 0.0, 0.307], [7.692, 2.664, 0.307], [9.23, 5.329, 0.307], [0.0, 0.0, 2.2], [1.538, 2.664, 2.2], [3.077, 5.329, 2.2], [3.077, 0.0, 2.2], [4.615, 2.664, 2.2], [6.153, 5.329, 2.2], [6.153, 0.0, 2.2], [7.692, 2.664, 2.2], [9.23, 5.329, 2.2], [6.153, 1.776, 2.831], [7.692, 4.441, 2.831], [9.23, 7.105, 2.831], [9.23, 1.776, 2.831], [10.768, 4.441, 2.831], [12.307, 7.105, 2.831], [3.077, 1.776, 2.831], [4.615, 4.441, 2.831], [6.153, 7.105, 2.831], [6.152, 1.774, 4.726], [7.691, 4.439, 4.727], [9.229, 7.104, 4.726], [9.229, 1.776, 4.727], [10.766, 4.438, 4.727], [12.305, 7.105, 4.726], [3.075, 1.774, 4.726], [4.615, 4.438, 4.726], [6.153, 7.104, 4.726], [7.69, 0.887, 5.349], [9.228, 3.551, 5.349], [10.766, 6.215, 5.35], [1.537, 0.886, 5.35], [3.076, 3.55, 5.35], [4.614, 6.215, 5.345], [4.613, 0.887, 5.35], [6.152, 3.549, 5.35], [7.691, 6.215, 5.35], [4.613, 6.214, 7.241], [10.763, 6.213, 7.248], [3.072, 3.547, 7.248], [4.611, 0.884, 7.248], [6.151, 3.547, 7.248], [7.688, 0.886, 7.248], [7.689, 6.214, 7.25], [1.536, 0.885, 7.25], [9.227, 3.55, 7.246], [12.305, 5.326, 7.855], [9.225, -0.005, 7.858], [6.148, 5.325, 7.859], [6.148, -0.003, 7.867], [4.611, 2.658, 7.868], [9.225, 5.322, 7.868], [10.761, 2.663, 7.868], [3.075, -0.003, 7.871], [7.691, 2.662, 7.865], [3.075, 5.325, 9.762], [0.001, -0.004, 9.767], [6.153, 5.328, 9.77], [6.146, -0.001, 9.78], [4.612, 2.654, 9.781], [9.226, 5.331, 9.782], [3.073, -0.004, 9.788], [1.54, 2.657, 9.782], [7.686, 2.66, 9.776], [4.612, 6.213, 10.346], [10.764, 6.214, 10.343], [3.074, 3.546, 10.347], [7.69, 0.888, 10.342], [6.154, 3.547, 10.344], [1.535, 0.889, 10.351], [7.692, 6.211, 10.354], [4.61, 0.882, 10.381], [9.226, 3.55, 10.361], [4.607, 6.212, 12.569], [10.936, 6.199, 12.56], [3.152, 3.689, 12.571], [7.754, 0.757, 12.568], [6.072, 3.663, 12.572], [1.459, 0.763, 12.598], [7.536, 6.206, 12.602], [9.239, 3.547, 12.641], [4.599, 0.873, 12.681], [2.645, 2.135, 14.775], [9.331, 6.533, 14.744], [7.26, 2.403, 14.739], [4.772, 6.277, 15.216], [9.601, 3.751, 15.686], [11.7, 7.722, 15.716], [4.869, 3.572, 15.744], [7.062, 7.604, 15.884], [4.913, 6.335, 17.906], [2.612, 2.31, 17.605], [9.476, 6.399, 17.584], [7.209, 2.378, 17.545], [11.767, 7.729, 18.642], [9.469, 3.694, 18.564], [7.228, 7.674, 18.814], [4.904, 3.609, 18.7], [7.179, 4.981, 19.659], [4.87, 0.994, 19.73], [11.774, 5.0, 19.409], [9.478, 1.038, 19.545], [11.746, 7.711, 21.515], [9.486, 3.682, 21.434], [7.288, 7.689, 21.666], [4.928, 3.645, 21.588], [4.822, 1.076, 22.873], [7.24, 5.024, 22.654], [9.508, 0.929, 22.392], [11.804, 5.003, 22.198]]}}], "notes_on_the_results": {"notes": ["at hole barriers under 0.48 eV the Fermi level is inside r²SCAN's own valence band, whose holes may hold the barrier up", "the search could add or remove atoms at the chemical potentials given, as if from a reservoir, and the interface energy includes what that gained; had the two crystals been their only source, with pure elements left over, the same cells would give 2.24 J/m², or less if those elements reacted in turn"]}, "run_times": ["structure search with the learned potential PET-MAD, 2 runs (150 to 212 atoms): 630 to 777 s each on 16 vCPUs (AMD EPYC).", "r²SCAN relaxation in our DFT code, 2 runs (150 to 212 atoms): 83 to 235 s each on 16 vCPUs (AMD EPYC).", "r²SCAN single point in our DFT code (150 atoms): 403 s on 16 vCPUs (Intel Xeon).", "r²SCAN single point in our DFT code (212 atoms): 263 s on 16 vCPUs (AMD EPYC)."]}